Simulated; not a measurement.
{"formula": "C14H14O7Zn", "space_group": "P2_1", "property": "spin–orbit splittings at the band edges", "method": {"name": "r²SCAN with spin–orbit coupling", "program": "dft", "known_error": "In our tests on 11 semiconductors with no atom heavier than tellurium, r²SCAN's split-off energies were typically 5% under the measured ones (in Carrier and Wei, arXiv:cond-mat/0403409), while its gaps are usually too narrow, and its spin splittings have had only one test against measurement (Sakano et al., arXiv:1205.3005)."}, "notes": ["The bands, and so the gap, were made self-consistent with spin–orbit coupling, with no atom moved.", "Coordinates of k are in the reciprocal axes of the conventional cell.", "The remaining notes are on the crystal's structure and ground state.", "The gap in r²SCAN+rVV10 is typically 20 to 30% too narrow, by our tests."], "structure": {"cell": {"a": 5.956, "b": 7.099, "c": 15.706, "beta": 96.25}, "sites": [["Zn", "2a", 0.2161, -0.0194, 0.3415], ["H", "2a", -0.0267, 0.8518, 0.4564], ["H", "2a", 0.0275, 0.9156, 0.762], ["H", "2a", 0.1367, 0.9737, 0.066], ["H", "2a", 0.1394, 0.6827, 0.4442], ["H", "2a", 0.1768, 0.9887, 0.9117], ["H", "2a", 0.3163, 0.5355, 0.3229], ["H", "2a", 0.2895, 0.7927, 0.5991], ["H", "2a", 0.276, 0.9905, 0.6677], ["H", "2a", 0.3689, 0.4201, 0.6788], ["H", "2a", 0.345, 0.0242, 0.5624], ["H", "2a", 0.3575, 0.7265, 0.0019], ["H", "2a", 0.3873, 0.4114, 0.5798], ["H", "2a", 0.4091, 0.7153, 0.8446], ["H", "2a", 0.495, 0.3067, 0.8496], ["C", "2a", 0.0088, 0.9304, 0.8971], ["C", "2a", 0.0347, 0.423, 0.9488], ["C", "2a", 0.0741, 0.3917, 0.1858], ["C", "2a", 0.0673, 0.4308, 0.7941], ["C", "2a", 0.1212, 0.3925, 0.0347], ["C", "2a", 0.1661, 0.3919, 0.8832], ["C", "2a", 0.2517, 0.3446, 0.4224], ["C", "2a", 0.2919, 0.3135, 0.2029], ["C", "2a", 0.3437, 0.3171, 0.0531], ["C", "2a", 0.3872, 0.4035, 0.3501], ["C", "2a", 0.3907, 0.3266, 0.9015], ["C", "2a", 0.3648, 0.9292, 0.6172], ["C", "2a", 0.4257, 0.2777, 0.139], ["C", "2a", 0.4741, 0.2847, 0.9843], ["O", "2a", 0.0677, 0.7944, 0.4161], ["O", "2a", 0.1449, 0.9027, 0.2233], ["O", "2a", 0.1687, 0.1819, 0.4235], ["O", "2a", 0.1862, 0.4943, 0.7396], ["O", "2a", 0.2314, 0.4639, 0.4808], ["O", "2a", 0.3697, 0.2593, 0.2854], ["O", "2a", 0.4696, 0.3814, 0.6354]], "relaxed_in": "r²SCAN+rVV10", "starting_structure": "a measured one from the Crystallography Open Database"}, "values": {"r²SCAN_gap_without_the_coupling_eV": 2.93, "r²SCAN_gap_with_the_coupling_eV": 2.93, "valence_top_at": "zone-boundary point k = (0.5, 0, 0)", "conduction_bottom_at": "zone-boundary point k = (0.5, 0, 0)", "valence_spin_splitting_meV": 0, "valence_spin_splitting_coefficient_α_eV_Å": "under 0.05", "conduction_spin_splitting_meV": 0, "conduction_spin_splitting_coefficient_α_eV_Å": "under 0.05"}, "ground_state": {"method": "r²SCAN+rVV10", "program": "dft", "energy_above_hull_meV_per_atom": 150, "magnetic_order": "none"}, "notes_on_the_results": {"notes": ["Without the coupling, neither edge is a threefold level that lies clear of the other bands, so no split-off energy is given.", "Spins at the valence edge: the band's two branches lie within 1 meV of each other. Near the zone-boundary point k = (0.5, 0, 0) they have no splitting that is linear in k, or one with a coefficient under 0.05 eV Å.", "Spins at the conduction edge: the band's two branches lie within 1 meV of each other. Near the zone-boundary point k = (0.5, 0, 0) they have no splitting that is linear in k, or one with a coefficient under 0.05 eV Å.", "The remaining notes are on the crystal's structure and ground state.", "Its volume ends 6% smaller than in the measured structure from which it began. The calculation leaves out thermal and zero-point expansion."]}, "run_times": {"this_property": ["r²SCAN single point, 2 runs (72 atoms): 13 s (18 k-points) and 37 s (60 k-points) on 16 vCPUs (AMD EPYC).", "r²SCAN single point with band energies, 3 runs (72 atoms, 18 k-points): from 17 s (bands at 17 k-points) to 36 s (bands at 42 k-points) on 16 vCPUs (AMD EPYC), summing to 80 s.", "r²SCAN+SOC single point with band energies (72 atoms, 18 k-points, with a search for the band edges over many further k-points): 3.4 min on 16 vCPUs (AMD EPYC).", "Together these used 89 vCPU-minutes."]}}